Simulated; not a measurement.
{"series": "Loss of a proton from Au(III) with 1 × L, at a net charge of +3", "what_changes": "the ligand L", "about": "These values are gathered from the members' own records, and the series may have further members that aren't given here. A pair of members is compared in the methods that have both. The methods disagree on it if two put it in opposite orders, each by more than any stated margin, and it's otherwise too close to tell if one is within that margin. Signs are counted likewise. A percentage is null where the mean size is within the margin. Agreement between methods doesn't show that they're right.", "quantities": [{"quantity": "pKa, with 12 outer waters", "methods_and_checks": ["Single points in def2-TZVPD and SMD water, with any CCSD(T) in a local approximation (DLPNO) and near its basis limit, on B3LYP-D4's structures and vibrations of the lowest forms that a learned potential proposed, at 25 °C. Any CCSD(T) has ωB97M-V's outer waters. All methods share their arrangements, which scatter by about 6 kJ/mol a solute, so small differences between members may be chance. Against 183 pKa values of complexes and oxoacids that were measured, or follow from measured constants, ωB97M-V's values with 12 outer waters were 1.6 powers of ten off on average (26% of their mean size), with a mean error of −0.3. The other methods' average misses were: PBE0-D3(BJ) 2.2, r²SCAN-D4 2.6, CCSD(T) 2.1 (on 81). Between like-charged cases that differ only in the ion or the ligand, the 1548 changes were off by 55% of their measured mean size, and 90% of the 1221 of a power of ten or more had the right sign. Within one oxidation state, the 563 changes were off by 80% of their measured mean size, and 85% of the 362 of a power of ten or more had the right sign. The check of ωB97M-V, whose marks were 2 powers of ten, 50% and 85%, was missed. "], "members": [{"member": "1,2,4-triazole", "note": "[Au(C₂H₃N₃)(H₂O)₃]³⁺ ⇌ [Au(C₂H₃N₃)(OH)(H₂O)₂]²⁺ + H⁺.", "ωB97M-V": -2.7, "PBE0-D3(BJ)": -2.6, "r²SCAN-D4": -2.9, "CCSD(T)": -4.3}, {"member": "ammonia", "note": "[Au(NH₃)(H₂O)₃]³⁺ ⇌ [Au(NH₃)(OH)(H₂O)₂]²⁺ + H⁺.", "ωB97M-V": -2.4, "PBE0-D3(BJ)": -2.6, "r²SCAN-D4": -2.2, "CCSD(T)": -4.2}, {"member": "benzotriazole", "note": "[Au(C₆H₅N₃)(H₂O)₃]³⁺ ⇌ [Au(C₆H₅N₃)(OH)(H₂O)₂]²⁺ + H⁺.", "ωB97M-V": -4.7, "PBE0-D3(BJ)": -4.4, "r²SCAN-D4": -4.3, "CCSD(T)": -6.7}, {"member": "ethanolamine", "note": "[Au(C₂H₇NO)(H₂O)₃]³⁺ ⇌ [Au(C₂H₆NO)(H₂O)₂]²⁺ + H₂O + H⁺. Its record lists a doubt.", "ωB97M-V": -5.4, "PBE0-D3(BJ)": -6.4, "r²SCAN-D4": -6.3}, {"member": "ethylenediamine", "note": "[Au(C₂H₈N₂)(H₂O)₂]³⁺ ⇌ [Au(C₂H₈N₂)(OH)(H₂O)]²⁺ + H⁺.", "ωB97M-V": -1.2, "PBE0-D3(BJ)": -3.0, "r²SCAN-D4": -2.6, "CCSD(T)": -2.2}, {"member": "imidazole", "note": "[Au(C₃H₄N₂)(H₂O)₃]³⁺ ⇌ [Au(C₃H₄N₂)(OH)(H₂O)₂]²⁺ + H⁺.", "ωB97M-V": -2.5, "PBE0-D3(BJ)": -3.0, "r²SCAN-D4": -2.4, "CCSD(T)": -4.6}, {"member": "pyrazole", "note": "[Au(C₃H₄N₂)(H₂O)₃]³⁺ ⇌ [Au(C₃H₄N₂)(OH)(H₂O)₂]²⁺ + H⁺.", "ωB97M-V": -3.3, "PBE0-D3(BJ)": -3.4, "r²SCAN-D4": -3.7, "CCSD(T)": -5.2}], "agreement": {"margin": 0.5, "all methods": {"on_each_member's_sign": {"agree": 7, "disagree": 0}, "on_each_pair's_order": {"agree": 13, "disagree": 0, "too_close_to_tell": 8}}, "PBE0-D3(BJ) against ωB97M-V": {"on_each_member's_sign": {"agree": 7, "disagree": 0}, "on_each_pair's_order": {"agree": 13, "disagree": 0, "too_close_to_tell": 8}, "mean_difference": -0.457, "mean_absolute_difference_as_percent_of_the_mean_size": 18.0, "mean_absolute_difference_in_changes_between_members_as_percent_of_their_mean_size": 49.4}, "r²SCAN-D4 against ωB97M-V": {"on_each_member's_sign": {"agree": 7, "disagree": 0}, "on_each_pair's_order": {"agree": 15, "disagree": 0, "too_close_to_tell": 6}, "mean_difference": -0.314, "mean_absolute_difference_as_percent_of_the_mean_size": 16.2, "mean_absolute_difference_in_changes_between_members_as_percent_of_their_mean_size": 45.0}, "CCSD(T) against ωB97M-V": {"on_each_member's_sign": {"agree": 6, "disagree": 0}, "on_each_pair's_order": {"agree": 12, "disagree": 0, "too_close_to_tell": 3}, "mean_difference": -1.73, "mean_absolute_difference_as_percent_of_the_mean_size": 61.9, "mean_absolute_difference_in_changes_between_members_as_percent_of_their_mean_size": 33.3}}}, {"quantity": "pKa, with no outer waters", "methods_and_checks": ["Single points in def2-TZVPD and SMD water, with any CCSD(T) in a local approximation (DLPNO) and near its basis limit, on B3LYP-D4's structures and vibrations of the lowest forms that a learned potential proposed, at 25 °C. Each species' form was chosen by ωB97M-V, allowing for outer waters, and so needn't be its lowest without them, or in another method. Against 184 pKa values of complexes and oxoacids that were measured, or follow from measured constants, ωB97M-V's values with no outer waters were 3.7 powers of ten off on average (61% of their mean size), with a mean error of −1.6. The other methods' average misses were: PBE0-D3(BJ) 3.7, r²SCAN-D4 3.6, LC-ωPBE-D3(BJ) 3.8, CCSD(T) 4.3 (on 98). Between like-charged cases that differ only in the ion or the ligand, the 1583 changes were off by 91% of their measured mean size, and 87% of the 1256 of a power of ten or more had the right sign. Within one oxidation state, the 564 changes were off by 118% of their measured mean size, and 85% of the 363 of a power of ten or more had the right sign. The check of ωB97M-V, whose marks were 2 powers of ten, 50% and 85%, was missed. "], "members": [{"member": "1,2,4-triazole", "note": "[Au(C₂H₃N₃)(H₂O)₃]³⁺ ⇌ [Au(C₂H₃N₃)(OH)(H₂O)₂]²⁺ + H⁺.", "ωB97M-V": -17.5, "PBE0-D3(BJ)": -15.4, "r²SCAN-D4": -16.9, "LC-ωPBE-D3(BJ)": -14.4, "CCSD(T)": -17.5}, {"member": "ammonia", "note": "[Au(NH₃)(H₂O)₃]³⁺ ⇌ [Au(NH₃)(OH)(H₂O)₂]²⁺ + H⁺.", "ωB97M-V": -17.0, "PBE0-D3(BJ)": -15.2, "r²SCAN-D4": -16.7, "LC-ωPBE-D3(BJ)": -14.0, "CCSD(T)": -17.2}, {"member": "benzotriazole", "note": "[Au(C₆H₅N₃)(H₂O)₃]³⁺ ⇌ [Au(C₆H₅N₃)(OH)(H₂O)₂]²⁺ + H⁺.", "ωB97M-V": -19.2, "PBE0-D3(BJ)": -17.1, "r²SCAN-D4": -18.6, "LC-ωPBE-D3(BJ)": -16.2, "CCSD(T)": -19.6}, {"member": "ethanolamine", "note": "[Au(C₂H₈NO)(OH)(H₂O)₂]³⁺ ⇌ [Au(C₂H₆NO)(H₂O)₂]²⁺ + H₂O + H⁺. Its record lists a doubt.", "ωB97M-V": -15.0, "PBE0-D3(BJ)": -11.5, "r²SCAN-D4": -12.5, "LC-ωPBE-D3(BJ)": -11.9, "CCSD(T)": -16.3}, {"member": "ethylenediamine", "note": "[Au(C₂H₈N₂)(H₂O)₂]³⁺ ⇌ [Au(C₂H₈N₂)(OH)(H₂O)]²⁺ + H⁺.", "ωB97M-V": -11.2, "PBE0-D3(BJ)": -9.3, "r²SCAN-D4": -10.7, "LC-ωPBE-D3(BJ)": -8.7, "CCSD(T)": -10.6}, {"member": "imidazole", "note": "[Au(C₃H₄N₂)(H₂O)₃]³⁺ ⇌ [Au(C₃H₄N₂)(OH)(H₂O)₂]²⁺ + H⁺.", "ωB97M-V": -17.0, "PBE0-D3(BJ)": -15.0, "r²SCAN-D4": -16.6, "LC-ωPBE-D3(BJ)": -14.0, "CCSD(T)": -17.5}, {"member": "pyrazole", "note": "[Au(C₃H₄N₂)(H₂O)₃]³⁺ ⇌ [Au(C₃H₄N₂)(OH)(H₂O)₂]²⁺ + H⁺.", "ωB97M-V": -17.8, "PBE0-D3(BJ)": -15.9, "r²SCAN-D4": -17.2, "LC-ωPBE-D3(BJ)": -14.6, "CCSD(T)": -18.1}], "agreement": {"margin": 0.5, "all methods": {"on_each_member's_sign": {"agree": 7, "disagree": 0}, "on_each_pair's_order": {"agree": 16, "disagree": 0, "too_close_to_tell": 5}}, "PBE0-D3(BJ) against ωB97M-V": {"on_each_member's_sign": {"agree": 7, "disagree": 0}, "on_each_pair's_order": {"agree": 17, "disagree": 0, "too_close_to_tell": 4}, "mean_difference": 2.19, "mean_absolute_difference_as_percent_of_the_mean_size": 13.3, "mean_absolute_difference_in_changes_between_members_as_percent_of_their_mean_size": 18.9}, "r²SCAN-D4 against ωB97M-V": {"on_each_member's_sign": {"agree": 7, "disagree": 0}, "on_each_pair's_order": {"agree": 16, "disagree": 0, "too_close_to_tell": 5}, "mean_difference": 0.786, "mean_absolute_difference_as_percent_of_the_mean_size": 4.8, "mean_absolute_difference_in_changes_between_members_as_percent_of_their_mean_size": 23.6}, "LC-ωPBE-D3(BJ) against ωB97M-V": {"on_each_member's_sign": {"agree": 7, "disagree": 0}, "on_each_pair's_order": {"agree": 17, "disagree": 0, "too_close_to_tell": 4}, "mean_difference": 2.99, "mean_absolute_difference_as_percent_of_the_mean_size": 18.2, "mean_absolute_difference_in_changes_between_members_as_percent_of_their_mean_size": 8.0}, "CCSD(T) against ωB97M-V": {"on_each_member's_sign": {"agree": 7, "disagree": 0}, "on_each_pair's_order": {"agree": 17, "disagree": 0, "too_close_to_tell": 4}, "mean_difference": -0.3, "mean_absolute_difference_as_percent_of_the_mean_size": 2.9, "mean_absolute_difference_in_changes_between_members_as_percent_of_their_mean_size": 22.9}}}]}